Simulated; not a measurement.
{"formula": "Tl4FeF6", "space_group": "P4/mnc", "property": "electric field gradients and quadrupole couplings", "method": {"name": "r²SCAN+U (U = 2.5 eV on Fe)", "program": "dft", "known_error": "In our tests on 74 crystals, none a known magnet or with a U, 83 quadrupole couplings lay typically 10% from the measured ones, but small ones can be far off, and in four salts with nearly degenerate d orbitals Fe's Mössbauer splittings were mostly 1.6 to 3 times too large."}, "notes": ["The gradients are for atoms at rest. Vzz is the tensor's principal value of largest size. A site's number counts its element's sites in the structure's order.", "Spin–orbit coupling is left out, which can move the gradients at and beside Tl. In our tests it moved some heavy elements' by next to nothing, and Bi's in Bi₂Se₃ by over half.", "We haven't compared a gradient at Tl with measurement, so the known error doesn't cover it.", "The gradients are those of the magnetic state, whose order, uneven filling of the orbitals or slight distortion can give a site a gradient or an asymmetry that the structure's symmetry forbids. Where it makes a site's atoms differ, the largest is given.", "The remaining notes are on the crystal's structure and ground state.", "In our tests on five chlorides and bromides, the gap in r²SCAN with a U was up to 1.5 eV too narrow. We have tested no fluoride, whose gap may be several eV too narrow.", "With spin–orbit coupling a gap in r²SCAN+U is usually too narrow, so it needn't be nearer the real one than the gap without.", "r²SCAN+U can choose the wrong magnetic order, or give one to a crystal that really has none."], "caution": "Some of these results are doubtful; see the notes after them.", "structure": {"cell": {"a": 7.52, "c": 7.789}, "sites": [["Tl", "8g", 0.165, 0.665, 0.25], ["Fe", "2a", 0, 0, 0], ["F", "4e", 0, 0, 0.2556], ["F", "8h", 0.1211, 0.2583, 0]], "relaxed_in": "r²SCAN+U (U = 2.5 eV on Fe)", "starting_structure": "a calculated one from the Alexandria database"}, "values": {"sites": {"Tl": {"Vzz_1e21_V_per_m2": 9.49, "asymmetry": 0.88}, "Fe": {"Vzz_1e21_V_per_m2": 16.1, "asymmetry": 0.0}, "F1": {"Vzz_1e21_V_per_m2": 2.4, "asymmetry": 0.0, "Vzz_axis": "along c (towards a neighbouring Fe)"}, "F2": {"Vzz_1e21_V_per_m2": 1.99, "asymmetry": 0.96, "Vzz_axis": "at right angles to c (towards a neighbouring Fe)"}}}, "ground_state": {"method": "r²SCAN+U", "program": "dft", "energy_above_hull_meV_per_atom": 57, "magnetic_order": "antiferromagnetic", "kind_of_order_is_decided_in_this_method": false}, "notes_on_the_results": {"notes": ["By Löwdin's projections, F1's p orbital along the axis of Vzz holds 1.89 electrons, and the two across it 1.89 each on average; F2's p orbital along the axis of Vzz holds 1.89 electrons, and the two across it 1.88 each on average. These counts move charge from anions to cations, so they compare only between sites with like neighbours, and to about 0.03 electron. In our tests an imbalance of under 0.2 electron followed the gradient poorly.", "Where the asymmetry is near 1, Vzz's sign and axis say little.", "The remaining notes are on the crystal's structure and ground state.", "The magnetic order is undecided, since the lowest states are too close to rank with confidence.", "The gap depends on the order: in r²SCAN+U and on the same k-points, another state, with a net moment of 4.0 μB per formula unit, has a gap that is 0.13 eV narrower.", "The electrons with a U may settle in several states, and this is the lowest that a search found in this cell."]}, "run_times": {"this_property": ["r²SCAN+U single point with electric field gradients (22 atoms, 5×5×5 k-mesh, spin-polarised): 45 s on 16 vCPUs (Intel Xeon).", "r²SCAN+U single point (22 atoms, 5×5×5 k-mesh, spin-polarised): 44 s on 16 vCPUs (Intel Xeon).", "Together these used 24 vCPU-minutes."]}}